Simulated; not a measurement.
{"formula": "K2Mg2SbAs", "space_group": "P4mm", "property": "relaxed structure and formation energy", "method": {"name": "r²SCAN+rVV10", "program": "dft"}, "notes": ["A learned potential took the relaxation's first steps, and DFT finished it. No distortion of lower symmetry was looked for, except any that an order of spins or orbitals brings, so the crystal may be unstable against one.", "The values with spin–orbit coupling rest on a further run, with no atom moved. All the others leave it out.", "The hull is built from a list of measured and predicted phases of these elements, in the same method. Most of those were relaxed by a learned potential and then loosely by DFT, which in a few left the potential's cell as it was.", "A label such as K1 counts that element's sites, in the structure's order.", "The formation energy is relative to bcc K, hcp Mg, rhombohedral Sb and grey As.", "Our list of phases has no other structure of this formula, so none was compared.", "The gap in r²SCAN+rVV10 is typically 20 to 30% too narrow, by our tests.", "With spin–orbit coupling a gap in r²SCAN+rVV10 is usually too narrow, so it needn't be nearer the real one than the gap without."], "values": {"formation_energy_eV_per_atom": -0.783, "energy_above_hull_meV_per_atom": 15, "cohesive_energy_eV_per_atom": 2.67, "band_gap_eV": 1.6, "gap_is_direct": false, "least_direct_gap_eV": 1.63, "density_g_per_cm3": 3.1, "volume_Å3_per_atom": 28.85, "magnetic_order": "none", "formation_energy_with_spin_orbit_eV_per_atom": -0.782, "band_gap_with_spin_orbit_eV": 1.45, "least_direct_gap_with_spin_orbit_eV": 1.48, "dimensions_of_bonding": 3, "is_polar": true, "nearest_neighbours_Å": {"Mg–As": 2.75, "Mg–Sb": 2.87, "K–As": 3.53, "K–Sb": 3.54}, "neighbours": {"K1": "4 As at 3.53 Å, 1 Sb at 3.57 Å, 4 Mg at 3.58 Å and 4 K at 4.01 Å", "K2": "4 Sb at 3.54 Å, 1 As at 3.55 Å, 4 Mg at 3.77 Å and 4 K at 4.01 Å", "Mg": "2 As at 2.75 Å, 2 Sb at 2.87 Å, 4 Mg at 3.30 Å and 4 K (2 at 3.58 and 2 at 3.77 Å)", "Sb": "4 Mg at 2.87 Å and 5 K (4 at 3.54 and 1 at 3.57 Å)", "As": "4 Mg at 2.75 Å and 5 K (4 at 3.53 and 1 at 3.55 Å)"}, "lowest_mixture_of_other_formulas": [{"formula": "KMgAs", "space_group": "P4/nmm", "share_of_atoms": 0.5, "formation_energy_eV_per_atom": -0.853, "structure_is_from": "the Materials Project"}, {"formula": "KMgSb", "space_group": "P4/nmm", "share_of_atoms": 0.5, "formation_energy_eV_per_atom": -0.742, "structure_is_from": "the Materials Project"}], "energy_above_that_mixture_meV_per_atom": 15}, "structure": {"cell": {"a": 4.663, "c": 7.961}, "sites": [["K", "1a", 0, 0, 0], ["K", "1b", 0.5, 0.5, 0.2871], ["Mg", "2c", 0.5, 0, 0.6594], ["Sb", "1a", 0, 0, 0.4486], ["As", "1b", 0.5, 0.5, 0.8415]], "relaxed_in": "r²SCAN+rVV10", "before_relaxation": {"source": "a calculated one from the Open Quantum Materials Database", "space_group": "P4mm", "cell": {"a": 4.699, "c": 8.123}, "sites": [["K", "1a", 0, 0, 0], ["K", "1b", 0.5, 0.5, 0.2942], ["Mg", "2c", 0.5, 0, 0.6605], ["Sb", "1a", 0, 0, 0.4502], ["As", "1b", 0.5, 0.5, 0.8419]]}}, "notes_on_the_results": {"notes": ["No moments survive from a start with parallel spins.", "The band gap is indirect, from Z to Γ. The least direct gap lies at Γ."], "on_the_method": {"known_error": "On compounds with a large volume per atom in our tests, it missed measured formation enthalpies by 0.06 eV per atom and volumes by 1.7% on average. Its competing phases and elements may have used any of our builds. Put on one zero, their energies agreed within 0.13 meV per atom in nine of ten, but about one magnetic run in fifty ended in another state."}}, "run_times": {"relaxation_and_ground_state": ["The learned potential PET-MAD, first guess at the structure, which DFT may not use (6 atoms): 8 s on 4 vCPUs (Intel Xeon).", "r²SCAN+rVV10 single point, 3 runs (6 atoms): from 6 s (36 k-points) to 14 s (75 k-points, spin-polarised) on 4 vCPUs (Intel Xeon), summing to 30 s.", "r²SCAN+rVV10 relaxation (6 atoms, 75 k-points, 4 steps): 8 s on 4 vCPUs (Intel Xeon).", "r²SCAN+rVV10 single point with band energies, 2 runs (6 atoms, 75 k-points): 8 s (bands at 12 k-points) and 17 s (bands at 59 k-points) on 4 vCPUs (Intel Xeon).", "r²SCAN+rVV10+SOC single point with band energies (6 atoms, 36 k-points, bands at 11 k-points): 15 s on 4 vCPUs (Intel Xeon).", "r²SCAN+rVV10+SOC single point with band energies (6 atoms, 36 k-points, with a search for the band edges over many further k-points): 4 s on 16 vCPUs (Intel Xeon).", "Together these used 6.8 vCPU-minutes."]}}